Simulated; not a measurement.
{"material": "amorphous ZrO₂", "defect": "interstitial Fe", "method": "These results are calculated by density functional theory, in the hybrid HSE06 unless a key names another functional. The film is modelled by 6 periodic cells, with no surface, which were chosen from 12 for a low energy and a wide gap. First the learned potential PET-MAD-S 1.6 quenched them from the melt at about 70 K/ps, with springs to keep hot anions from pairing. r²SCAN then aged each by keeping whichever of over 100 local disturbances lowered it, and r²SCAN+rVV10 relaxed it to zero stress. Plain r²SCAN then relaxed its atoms once more. Each site is a random hollow of a cell. The film only relaxes about the defect, and isn't melted or annealed with it, so an impurity that was there during growth may be bonded otherwise. The search can move the defect by a bond or more, and to another place at each charge. Our plane-wave PAW DFT code relaxed each charge at fixed volume and spin, first in r²SCAN (500 eV) from distorted starts and from the neighbouring charges' structures, and then in HSE06 (450 eV) from the best of those, at Γ. Spin–orbit coupling and zero-point motion are left out. Charged cells have Kumagai and Oba's correction, and vertical levels that of Gake et al., both in our own code, with the film's dielectric constants from perturbation theory in r²SCAN, at Γ in one to three of its cells.", "known_error": "In our tests, mostly on vacancies, H and main-group guests in oxides and nitrides, a site's thermodynamic level in HSE06 moved by 0.05 eV in VASP at the same structures (root mean square), by 0.2 in a cell four times as large, and by 0.2 with 60% more starts, which moved a mean of six sites by 0.1. Most hardly moved, and a few by 1 eV or more. Those starts moved HSE06's vertical levels by 0.4 eV, and formation energies in both HSE06 and r²SCAN by 0.2, apart from two sites in Si₃N₄. Where we compared them, HSE06's gaps of such cells lay from about 1.5 eV under measured ones (SiO₂ and AlN) to about 1 over (Nb₂O₅), so whether a level near an edge is in a real film's gap isn't settled.", "check_against_measurements": "In HSE06, eleven vertical levels in amorphous oxides were 0.9 eV from measured absorption, photoemission and detrapping energies (root mean square), which misses our bar of 0.6, though an absorption also has the attraction that these leave out. The error in a change was 1.2 eV, against 2.1 for predicting none. HSE06's thermodynamic levels in two silicate glasses failed against redox potentials in melts: under 80% of pairs were in order, and changes were worse than predicting none. A melt compensates each charge and these cells don't, and the errors follow the defect's charge, by about 1 eV for each unit.", "definitions": "A level is the Fermi level at which two relaxed charges are equal in energy, whatever barrier lies between them. A vertical level keeps the atoms of its first charge, and has no attraction between electron and hole. Each method's edges are its own highest filled and lowest empty levels of the same cell with nothing added. They can be tail states, and they and the film's own traps can lie on the miscoordinated atoms that a fast quench leaves. U is the level at which a charge gains an electron less that at which it loses one. It is given only at sites where every carrier is on or beside the defect, and the spin on the Fe changes in both steps with no bond between anions made or broken, so its mean needn't be the difference of the mean levels. A carrier counts as spread if under about half of it lies in a sphere of 15 atoms' volume. So small a cell can't hold a shallow, hydrogen-like state. A state with no unpaired electron is spin-restricted. Each method has its own state of each charge, which is the lowest that it found, except that one with a spread carrier has to be 0.7 eV lower to count, and one with a carrier trapped elsewhere 0.5 eV. Charges that weren't tried can be lower, as the film itself can trap further carriers. A bond is any contact within 0.45 Å of the covalent radii's sum that no third atom bridges at over 80°. Formation energies have the Fermi level at the method's own valence edge, and exchange atoms with bcc Fe. They leave out what the glass itself gained, where undoing the defect shows a gain. If the Fe held all the change, its formal valence would be the charge. An atom's spin or share is that in its Voronoi cell.", "charges_tried": ["+4", "+3", "+2", "+1", "0"], "site": "4 of 6", "place_angstrom": [3.44, 1.41, 8.44], "the_host_cells_atoms_by_number_of_bonds_in_r2scan": {"O": {"2": 1, "3": 39, "4": 31, "5": 1}, "Zr": {"5": 1, "6": 10, "7": 18, "8": 6, "9": 1}}, "structure_before_relaxing_made_from_the_r2scan_host": {"lattice_angstrom": [[11.041, -0.107, 0.122], [-0.105, 10.782, 0.028], [0.122, 0.026, 10.953]], "positions_angstrom": {"O1": [5.51, 8.08, 8.32], "O2": [8.86, 9.59, 6.84], "O3": [7.61, 2.28, 3.08], "O4": [1.16, 2.98, 8.62], "O5": [11.15, 0.5, 3.02], "O6": [10.38, 8.75, 3.16], "O7": [1.52, 3.02, 2.98], "O8": [6.47, 6.99, 5.69], "O9": [3.62, 4.67, 4.07], "O10": [1.68, 5.75, 6.64], "O11": [10.13, 2.62, 3.97], "O12": [0.01, 10.02, 5.31], "O13": [8.97, 2.96, 6.81], "O14": [3.44, 6.19, 1.74], "O15": [5.95, 10.81, 1.0], "O16": [10.96, 1.45, 0.61], "O17": [1.36, 7.7, 2.43], "O18": [6.65, 10.37, 7.87], "O19": [3.98, 9.47, 10.57], "O20": [6.3, 4.5, 7.44], "O21": [0.98, 7.93, 10.6], "O22": [0.72, 5.46, 1.34], "O23": [4.55, 5.43, 10.55], "O24": [4.47, 9.23, 6.11], "O25": [5.47, 8.26, 1.84], "O26": [9.02, 11.32, 9.09], "O27": [6.74, 1.75, 6.03], "O28": [7.2, 5.17, 1.77], "O29": [3.93, 6.95, 5.13], "O30": [5.68, 6.32, 3.46], "O31": [2.52, 0.99, 10.52], "O32": [7.64, -1.32, 10.39], "O33": [5.76, 2.84, 0.75], "O34": [9.82, 8.29, 8.94], "O35": [1.56, 7.88, 5.03], "O36": [2.75, 9.08, 8.3], "O37": [1.91, 10.08, 1.52], "O38": [4.08, 3.5, 6.29], "O39": [7.22, 4.72, 9.86], "O40": [0.88, 5.55, 4.19], "O41": [8.94, 8.22, 0.98], "O42": [7.56, 8.13, 3.37], "O43": [6.88, 9.59, 5.28], "O44": [6.84, 4.45, 4.73], "O45": [9.06, 0.79, 5.12], "O46": [0.67, 7.89, 7.31], "O47": [8.34, 10.53, 2.71], "O48": [5.5, -0.41, 3.36], "O49": [9.83, 6.15, 10.54], "O50": [5.21, 0.97, 9.47], "O51": [3.99, 3.34, 8.91], "O52": [4.86, 1.91, 4.15], "O53": [9.47, 3.35, 9.7], "O54": [9.57, 6.08, 2.7], "O55": [1.84, 5.56, 9.3], "O56": [7.26, 2.23, 8.6], "O57": [9.19, 7.46, 5.36], "O58": [6.47, 7.07, 10.67], "O59": [8.13, 1.59, 0.54], "O60": [2.18, 0.72, 4.27], "O61": [10.13, 5.5, 7.65], "O62": [3.83, 1.21, 1.72], "O63": [4.37, 0.84, 7.04], "O64": [9.39, 4.86, 4.84], "O65": [3.43, 8.74, 3.34], "O66": [2.5, 3.34, 0.59], "O67": [1.54, 2.87, 5.88], "O68": [10.7, 0.94, 7.19], "O69": [9.55, 3.51, 1.63], "O70": [7.68, 6.7, 8.24], "O71": [0.52, 10.59, 9.18], "O72": [4.08, 5.98, 7.49], "Zr73": [10.72, 9.62, 7.65], "Zr74": [2.8, 7.58, 6.77], "Zr75": [7.3, 9.25, 1.59], "Zr76": [3.0, 2.78, 4.47], "Zr77": [8.45, 4.33, 8.25], "Zr78": [0.15, 6.69, 9.0], "Zr79": [5.44, 2.51, 7.7], "Zr80": [7.26, 0.61, 10.04], "Zr81": [8.38, 7.53, 10.12], "Zr82": [1.66, 1.44, 1.62], "Zr83": [7.89, 3.7, 0.48], "Zr84": [10.78, 4.38, 3.03], "Zr85": [10.85, 1.71, 9.5], "Zr86": [5.32, 11.05, 5.41], "Zr87": [4.04, 9.83, 1.67], "Zr88": [5.87, 1.57, 2.38], "Zr89": [5.1, 5.24, 5.52], "Zr90": [5.41, 8.26, 4.19], "Zr91": [10.85, 6.29, 5.84], "Zr92": [1.23, 9.45, 3.61], "Zr93": [1.96, 9.71, 10.28], "Zr94": [7.88, 6.15, 3.91], "Zr95": [2.4, 4.1, 7.58], "Zr96": [9.0, 9.47, 4.52], "Zr97": [2.4, 5.25, 0.23], "Zr98": [5.48, 6.19, 1.32], "Zr99": [2.59, 6.54, 3.58], "Zr100": [8.26, 3.01, 4.91], "Zr101": [0.26, 1.38, 5.06], "Zr102": [9.49, 1.45, 2.2], "Zr103": [7.15, 8.35, 7.05], "Zr104": [4.1, 2.28, 10.67], "Zr105": [10.69, 7.28, 1.55], "Zr106": [8.44, 0.9, 7.16], "Zr107": [4.62, 9.93, 8.41], "Zr108": [5.67, 6.0, 8.92], "Fe109": [3.44, 1.41, 8.44]}}, "gap_in_hse06_ev": 4.98, "gap_in_r2scan_ev": 3.82, "levels": [{"charges": "+4/+3", "above_valence_edge_in_hse06_ev": 0.6, "below_conduction_edge_in_hse06_ev": 4.38, "above_valence_edge_in_r2scan_ev": 0.28}, {"charges": "+3/+2", "above_valence_edge_in_hse06_ev": 1.72, "below_conduction_edge_in_hse06_ev": 3.26, "above_valence_edge_in_r2scan_ev": 1.29}, {"charges": "+2/+1", "above_valence_edge_in_hse06_ev": 3.52, "below_conduction_edge_in_hse06_ev": 1.46, "above_valence_edge_in_r2scan_ev": 2.55}, {"charges": "+1/0", "above_valence_edge_in_hse06_ev": 4.44, "below_conduction_edge_in_hse06_ev": 0.54, "above_valence_edge_in_r2scan_ev": 3.55, "notes_on_hse06": ["Here the spin changes on the atoms beside the Fe, and hardly on the Fe itself."]}], "vertical_levels": [{"from_charge": "+4", "to_charge": "+3", "above_valence_edge_in_hse06_ev": 1.73, "below_conduction_edge_in_hse06_ev": 3.25}, {"from_charge": "+3", "to_charge": "+2", "above_valence_edge_in_hse06_ev": 2.91, "below_conduction_edge_in_hse06_ev": 2.07}, {"from_charge": "+2", "to_charge": "+3", "above_valence_edge_in_hse06_ev": 0.51, "below_conduction_edge_in_hse06_ev": 4.47}, {"from_charge": "+1", "to_charge": "+2", "above_valence_edge_in_hse06_ev": 2.43, "below_conduction_edge_in_hse06_ev": 2.55}], "u_by_charge_in_hse06_ev": {"+3": 1.12, "+2": 1.8}, "states_in_hse06": [{"charge": "+4", "unpaired_electrons": 4, "carriers": "on or beside the defect", "lowest_of_the_charges_tried_at_fermi_levels": "below 0.60 eV", "formation_energy_in_r2scan_ev": -4.97, "correction_included_in_hse06_ev": 1.92, "bonds_of_the_added_Fe": "O at 1.75, O at 1.81, O at 1.87, O at 1.97, O at 2.04 Å", "atoms_with_most_spin": [{"atom": "Fe109", "spin": 3.5}, {"atom": "O68", "spin": 0.23, "from_the_added_atom_angstrom": 1.9, "bonds": "Fe at 1.87, Zr at 2.12, Zr at 2.15 Å"}], "other_minima": [{"uncorrected_energy_over_this_in_hse06_ev": -0.09, "unpaired_electrons": 6, "carriers": "some trapped elsewhere in the film"}], "unpaired_electrons_tried_in_either_method": [0, 2, 4, 6], "starts": {"HSE06": 2, "r²SCAN": 23}, "largest_force_ev_per_angstrom": 0.036, "relaxed_positions_of_atoms_that_moved_over_0.15_angstrom": {"O1": [5.24, 8.15, 8.34], "O2": [8.71, 9.52, 6.9], "O4": [1.2, 2.64, 8.68], "O6": [10.3, 8.72, 2.99], "O7": [1.56, 3.11, 3.14], "O10": [1.58, 5.84, 6.77], "O12": [-0.13, 9.96, 5.08], "O13": [8.93, 2.8, 6.78], "O16": [11.21, 1.53, 0.76], "O18": [6.4, 10.48, 7.96], "O21": [1.02, 7.77, 10.57], "O23": [4.64, 4.95, 10.7], "O24": [4.22, 9.36, 6.11], "O26": [9.11, 11.33, 8.76], "O27": [6.53, 1.75, 6.02], "O31": [2.7, 0.58, 9.14], "O33": [6.12, 2.82, 0.76], "O34": [9.76, 8.1, 9.11], "O36": [2.62, 8.91, 8.38], "O37": [1.94, 10.2, 1.4], "O38": [4.14, 3.67, 6.3], "O39": [7.49, 4.99, 9.87], "O41": [8.78, 7.98, 0.98], "O43": [6.69, 9.75, 5.35], "O46": [0.47, 7.94, 7.29], "O49": [9.91, 6.03, 10.61], "O50": [5.23, 1.16, 9.58], "O55": [1.77, 5.36, 9.39], "O57": [9.2, 7.42, 5.2], "O58": [6.23, 7.07, 10.64], "O59": [8.55, 1.48, 0.29], "O60": [2.25, 0.81, 4.16], "O62": [3.92, 1.28, 1.47], "O63": [4.02, 1.03, 7.04], "O66": [2.51, 3.18, 0.56], "O67": [1.78, 2.67, 6.23], "O68": [11.73, 0.39, 7.13], "O70": [7.45, 6.89, 8.23], "O71": [0.19, 10.48, 9.59], "Zr73": [10.48, 9.56, 7.91], "Zr74": [2.72, 7.71, 6.72], "Zr76": [3.06, 2.91, 4.6], "Zr81": [8.28, 7.24, 10.15], "Zr82": [1.8, 1.55, 1.87], "Zr83": [8.04, 3.8, 0.47], "Zr85": [10.59, 1.66, 9.84], "Zr86": [5.04, 11.06, 5.37], "Zr92": [1.12, 9.38, 3.45], "Zr93": [1.82, 9.57, 10.3], "Zr95": [2.51, 4.36, 7.69], "Zr97": [2.33, 5.15, 0.33], "Zr101": [0.32, 1.19, 5.0], "Zr103": [6.84, 8.48, 7.12], "Zr104": [4.44, 2.71, 10.75], "Zr105": [10.61, 7.17, 1.49], "Zr106": [8.13, 0.79, 7.02], "Zr107": [4.35, 10.07, 8.56], "Fe109": [2.15, 1.44, 7.72]}}, {"charge": "+3", "unpaired_electrons": 5, "carriers": "on or beside the defect", "lowest_of_the_charges_tried_at_fermi_levels": "above 0.60 eV and below 1.72 eV", "formation_energy_in_r2scan_ev": -4.69, "correction_included_in_hse06_ev": 1.32, "bonds_of_the_added_Fe": "O at 1.87, O at 1.87, O at 2.02, O at 2.12, O at 2.19 Å", "atoms_with_most_spin": [{"atom": "Fe109", "spin": 4.2}, {"atom": "O31", "spin": 0.24, "from_the_added_atom_angstrom": 1.9, "bonds": "Fe at 1.87, Zr at 2.23, Zr at 2.23, Zr at 2.50 Å"}, {"atom": "O4", "spin": 0.2, "from_the_added_atom_angstrom": 1.9, "bonds": "Fe at 1.87, Zr at 2.06, Zr at 2.13 Å"}, {"atom": "O63", "spin": 0.1, "from_the_added_atom_angstrom": 2.0, "bonds": "Fe at 2.02, Zr at 2.23, Zr at 2.23, Zr at 2.34 Å"}], "unpaired_electrons_tried_in_either_method": [1, 3, 5], "starts": {"HSE06": 1, "r²SCAN": 17}, "largest_force_ev_per_angstrom": 0.014, "relaxed_positions_of_atoms_that_moved_over_0.15_angstrom": {"O4": [1.32, 2.72, 8.52], "O15": [6.04, 10.84, 1.12], "O16": [11.07, 1.37, 0.52], "O19": [4.05, 9.38, 10.66], "O23": [4.58, 5.04, 10.59], "O24": [4.23, 9.21, 6.02], "O26": [9.11, 11.18, 9.07], "O27": [6.59, 1.62, 6.11], "O31": [2.82, 0.95, 10.3], "O33": [5.91, 2.88, 0.91], "O36": [2.93, 8.98, 8.42], "O43": [6.72, 9.54, 5.37], "O50": [5.36, 1.04, 9.63], "O51": [3.86, 3.06, 8.83], "O53": [9.61, 3.4, 9.59], "O59": [8.31, 1.6, 0.45], "O63": [4.14, 0.76, 7.34], "O71": [0.91, 10.71, 8.91], "Zr85": [10.69, 1.76, 9.51], "Zr86": [5.11, 10.96, 5.5], "Zr88": [5.88, 1.55, 2.53], "Zr95": [2.43, 4.23, 7.51], "Zr104": [4.34, 2.5, 10.79], "Zr107": [4.79, 9.79, 8.71], "Fe109": [2.57, 1.32, 8.49]}}, {"charge": "+2", "unpaired_electrons": 4, "carriers": "on or beside the defect", "lowest_of_the_charges_tried_at_fermi_levels": "above 1.72 eV and below 3.52 eV", "formation_energy_in_r2scan_ev": -3.4, "correction_included_in_hse06_ev": 0.72, "bonds_of_the_added_Fe": "O at 1.98, O at 2.02, O at 2.07, O at 2.26, O at 2.42 Å", "atoms_with_most_spin": [{"atom": "Fe109", "spin": 3.69}], "unpaired_electrons_tried_in_either_method": [0, 2, 4], "starts": {"HSE06": 1, "r²SCAN": 13}, "largest_force_ev_per_angstrom": 0.034, "relaxed_positions_of_atoms_that_moved_over_0.15_angstrom": {"O4": [1.3, 2.77, 8.58], "O24": [4.32, 9.2, 6.06], "O31": [2.73, 0.96, 10.38], "O36": [2.89, 9.03, 8.38], "O50": [5.32, 0.95, 9.58], "O51": [3.96, 3.19, 8.89], "O63": [4.21, 0.79, 7.25], "O71": [0.79, 10.68, 8.97], "Zr86": [5.19, 10.97, 5.5], "Zr104": [4.26, 2.34, 10.75], "Zr107": [4.77, 9.8, 8.64], "Fe109": [2.57, 1.28, 8.34]}}, {"charge": "+1", "unpaired_electrons": 3, "carriers": "on or beside the defect", "lowest_of_the_charges_tried_at_fermi_levels": "above 3.52 eV and below 4.44 eV", "formation_energy_in_r2scan_ev": -0.85, "correction_included_in_hse06_ev": 0.29, "bonds_of_the_added_Fe": "O at 2.04, O at 2.04, O at 2.11, O at 2.17 Å", "atoms_with_most_spin": [{"atom": "Fe109", "spin": 3.34}, {"atom": "Zr107", "spin": -0.2, "from_the_added_atom_angstrom": 3.0, "bonds": "O at 2.09, O at 2.10, O at 2.13, O at 2.23, O at 2.25, O at 2.26, O at 2.44 Å"}, {"atom": "Zr93", "spin": -0.14, "from_the_added_atom_angstrom": 2.9, "bonds": "O at 2.03, O at 2.06, O at 2.07, O at 2.17, O at 2.20, O at 2.28 Å"}], "other_minima": [{"uncorrected_energy_over_this_in_hse06_ev": 0.63, "unpaired_electrons": 5, "carriers": "some trapped elsewhere in the film"}], "unpaired_electrons_tried_in_either_method": [1, 3, 5], "starts": {"HSE06": 2, "r²SCAN": 17}, "largest_force_ev_per_angstrom": 0.013, "relaxed_positions_of_atoms_that_moved_over_0.15_angstrom": {"O4": [1.32, 2.74, 8.57], "O36": [2.85, 8.74, 8.43], "O63": [4.2, 0.84, 7.19], "O71": [0.78, 10.67, 8.95], "Fe109": [2.58, 1.14, 8.39]}}, {"charge": "0", "unpaired_electrons": 4, "carriers": "on or beside the defect", "lowest_of_the_charges_tried_at_fermi_levels": "above 4.44 eV", "formation_energy_in_r2scan_ev": 2.7, "bonds_of_the_added_Fe": "O at 1.99, O at 2.04, O at 2.08, O at 2.17 Å", "atoms_with_most_spin": [{"atom": "Fe109", "spin": 3.37}, {"atom": "Zr86", "spin": 0.33, "from_the_added_atom_angstrom": 4.1, "bonds": "O at 2.13, O at 2.16, O at 2.18, O at 2.18, O at 2.20, O at 2.21, O at 2.55 Å"}, {"atom": "Zr79", "spin": 0.3, "from_the_added_atom_angstrom": 3.3, "bonds": "O at 2.08, O at 2.14, O at 2.20, O at 2.22, O at 2.22, O at 2.22, O at 2.44 Å"}, {"atom": "Zr107", "spin": -0.19, "from_the_added_atom_angstrom": 3.0, "bonds": "O at 2.09, O at 2.09, O at 2.16, O at 2.18, O at 2.23, O at 2.24, O at 2.45 Å"}], "other_minima": [{"uncorrected_energy_over_this_in_hse06_ev": -0.16, "unpaired_electrons": 2, "carriers": "some trapped elsewhere in the film"}], "unpaired_electrons_tried_in_either_method": [0, 2, 4], "starts": {"HSE06": 2, "r²SCAN": 16}, "largest_force_ev_per_angstrom": 0.018, "relaxed_positions_of_atoms_that_moved_over_0.15_angstrom": {"O4": [1.26, 2.74, 8.59], "O18": [6.48, 10.43, 7.72], "O36": [2.82, 8.73, 8.44], "O51": [3.92, 3.2, 8.89], "O63": [4.06, 0.75, 7.25], "O71": [0.74, 10.66, 9.0], "Zr86": [5.23, 11.03, 5.58], "Zr88": [5.84, 1.53, 2.53], "Zr104": [4.23, 2.35, 10.73], "Zr107": [4.57, 9.86, 8.54], "Fe109": [2.53, 1.14, 8.46]}}]}